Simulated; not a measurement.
{"formula": "Hf4AuSb", "space_group": "C2/m", "property": "Mössbauer parameters", "of": {"nucleus": "197Au"}, "method": {"name": "r²SCAN", "program": "dft", "known_error": "Those of linear gold(I) were 11 to 38% too small, and those of square-planar gold(III) up to 1.9 mm/s off, most of all where the measured one is near zero."}, "notes": ["Spin–orbit coupling is left out, which can move the gradients at and beside Hf, Au and Sb. In our tests it moved some heavy elements' by next to nothing, and Bi's in Bi₂Se₃ by over half.", "Where the asymmetry is near 1, the signs and Vzz's axis say little.", "The line was fitted to shifts from −1.47 to +2.45 mm/s, so one outside that range may be further off."], "structure": {"cell": {"a": 4.987, "b": 10.207, "c": 4.956, "beta": 93.47}, "sites": [["Hf", "4g", 0, 0.3361, 0], ["Hf", "4h", 0, 0.1625, 0.5], ["Au", "2a", 0, 0, 0], ["Sb", "2d", 0, 0.5, 0.5]], "relaxed_in": "r²SCAN", "starting_structure": "a calculated one from the Alexandria database"}, "values": {"sites": {"Au": {"isomer_shift_mm_per_s": null, "quadrupole_splitting_mm_per_s": -2.95, "Vzz_1e21_V_per_m2": -24.5, "asymmetry": 0.93, "Vzz_axis": "along b"}}}, "ground_state": {"method": "r²SCAN", "program": "dft", "energy_above_hull_meV_per_atom": 96, "magnetic_order": "none"}, "notes_on_the_results": {"notes": ["The parameters are for atoms at rest. Velocities are for the γ ray of 77.3 keV. The splitting has the sign of eQVzz, for the ground level's tabulated quadrupole moment Q of +547 mb (Stone, IAEA, INDC(NDS)-0833, 2021).", "At Au the isomer shift comes out as +4.55 mm/s.", "By Löwdin's projections in the DFT code, Au's d orbitals hold 9.52 electrons, and dxy + dx²−y² − (dxz + dyz)/2 − dz² is 0.00, with z along the axis of Vzz. These counts move charge from anions to cations, so they compare only between sites with like neighbours, and to about 0.03 electron. A positive imbalance makes Vzz more positive, but uneven p orbitals, which aren't counted, often outweigh it.", "The isomer shift is against a source in Pt, from the density at the nucleus by a straight line that is fitted to the measured shifts of 12 sites. It misses those by nearly a fifth of their range, so the shift isn't given as a value."]}, "run_times": {"this_property": ["r²SCAN single point with electric field gradients (6 atoms, 3,402 k-points): 3.0 min on 16 vCPUs (Intel Xeon).", "r²SCAN single point with electric field gradients on a coarser k-mesh as a check (6 atoms, 1,617 k-points): 72 s on 4 vCPUs (Intel Xeon).", "r²SCAN single point (6 atoms, 720 k-points): 76 s on 4 vCPUs (Intel Xeon).", "Together these used 57 vCPU-minutes."]}}